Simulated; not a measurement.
{"formula": "LaAu2Si", "space_group": "Cmcm", "property": "Mössbauer parameters", "of": {"nucleus": "197Au"}, "method": {"name": "r²SCAN", "program": "dft", "known_error": "Those of linear gold(I) were 11 to 38% too small, and those of square-planar gold(III) up to 1.9 mm/s off, most of all where the measured one is near zero."}, "notes": ["Spin–orbit coupling is left out, which can move the gradients at and beside Au. In our tests it moved some heavy elements' by next to nothing, and Bi's in Bi₂Se₃ by over half.", "The line was fitted to shifts from −1.47 to +2.45 mm/s, so one outside that range may be further off."], "structure": {"cell": {"a": 4.346, "b": 10.834, "c": 7.108}, "sites": [["La", "4c", 0, 0.066, 0.25], ["Au", "8f", 0, 0.3605, 0.052], ["Si", "4c", 0, 0.7792, 0.25]], "relaxed_in": "r²SCAN", "starting_structure": "a calculated one from the Alexandria database"}, "values": {"sites": {"Au": {"isomer_shift_mm_per_s": null, "quadrupole_splitting_mm_per_s": -1.4, "Vzz_1e21_V_per_m2": -12.7, "asymmetry": 0.51, "Vzz_axis": "along c (towards a neighbouring Au)"}}}, "ground_state": {"method": "r²SCAN", "program": "dft", "energy_above_hull_meV_per_atom": 119, "magnetic_order": "none"}, "notes_on_the_results": {"notes": ["The parameters are for atoms at rest. Velocities are for the γ ray of 77.3 keV. The splitting has the sign of eQVzz, for the ground level's tabulated quadrupole moment Q of +547 mb (Stone, IAEA, INDC(NDS)-0833, 2021).", "At Au the isomer shift comes out as +3.47 mm/s.", "By Löwdin's projections in the DFT code, Au's d orbitals hold 9.58 electrons, and dxy + dx²−y² − (dxz + dyz)/2 − dz² is +0.03, with z along the axis of Vzz. These counts move charge from anions to cations, so they compare only between sites with like neighbours, and to about 0.03 electron. A positive imbalance makes Vzz more positive, but uneven p orbitals, which aren't counted, often outweigh it.", "The isomer shift is against a source in Pt, from the density at the nucleus by a straight line that is fitted to the measured shifts of 12 sites. It misses those by nearly a fifth of their range, so the shift isn't given as a value."]}, "run_times": {"this_property": ["r²SCAN single point with electric field gradients (8 atoms, 2,304 k-points): 3.7 min on 4 vCPUs (Intel Xeon).", "r²SCAN single point with electric field gradients on a coarser k-mesh as a check (8 atoms, 1,080 k-points): 36 s on 4 vCPUs (Intel Xeon).", "r²SCAN single point (8 atoms, 540 k-points): 26 s on 4 vCPUs (Intel Xeon).", "Together these used 19 vCPU-minutes."]}}